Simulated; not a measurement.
{"formula": "BaNi2(PO4)2", "space_group": "R-3", "property": "Bader charges", "method": {"name": "r²SCAN+U (U = 2.4 eV on Ni), with Bader's analysis of the density", "program": "our DFT code", "known_error": "In our tests on over 100 crystals, our DFT code's and VASP's mean charges of an element differed by 0.01 e in the median, and by about 0.3 e at most, in perchlorates, where our DFT code's match a calculation with all the electrons."}, "notes": ["Sites are numbered by element in the order of the structure's list, and are given only where an element's atoms differ by 0.05 e or more.", "A Bader charge is not an oxidation state: in a salt it's usually smaller, and in an alloy it also counts how the atoms share the space.", "Our own script averages the atoms' charges, and gives any maximum of the density on a bond between two like atoms of a non-metal or metalloid to those atoms.", "The remaining notes are on the crystal's structure and ground state.", "In our tests on oxides of divalent Mn or Ni, the gap in r²SCAN with a U was mostly too narrow, by up to 1.8 eV.", "r²SCAN+U can choose the wrong magnetic order, or give one to a crystal that really has none."], "structure": {"cell": {"a": 4.808, "c": 23.379}, "sites": [["Ba", "3a", 0, 0, 0], ["Ni", "6c", 0, 0, 0.1688], ["P", "6c", 0, 0, 0.4268], ["O", "6c", 0, 0, 0.362], ["O", "18f", 0.0088, 0.3111, 0.5517]], "relaxed_in": "r²SCAN+U (U = 2.4 eV on Ni)", "starting_structure": "a measured one from the Crystallography Open Database"}, "values": {"mean_charges_e": {"Ba": 1.71, "Ni": 1.4, "P": 3.85, "O": -1.53}, "charges_of_unlike_sites_e": {"O1": -1.57, "O2": -1.51}, "mean_basin_volumes_Å3": {"Ba": 24.3, "Ni": 8.3, "P": 2.8, "O": 13.7}}, "ground_state": {"method": "r²SCAN+U", "program": "our DFT code", "energy_above_hull_meV_per_atom": 0, "magnetic_order": "antiferromagnetic"}, "run_times": {"this_property": ["Our DFT code, r²SCAN+U single point with Bader charges (13 atoms, 256 k-points, spin-polarised): 31 s on 16 vCPUs (AMD EPYC)."]}}